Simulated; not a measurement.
{"property": "core-level binding energies and their shifts (XPS)", "surface": "hydroxylated wurtzite ZnO(0001), with 5.6 bridging OH per nm²", "species": "H2S (hydrogen sulfide), after a reaction on the surface. It is split into SH (bonded to the surface's Zn) and H (bonded to the surface's O). Within the adsorbate 1 S–H bond opened. Within the slab 5 Zn–O bonds opened and 2 Zn–O bonds formed.", "structure_from": "r²SCAN+rVV10 in our DFT code relaxed it, after a search with a learned potential. That search was for the whole adsorbate and met this product on the way, so other products may lie lower, and the barrier to it wasn't calculated. In that functional it lies at -1.94 eV from the clean slab and the free adsorbate.", "series": ["Core levels of the products of the adsorption of the hydrides of Si, P, S and Cl on hydroxylated wurtzite ZnO(0001), with 5.6 bridging OH per nm², changing the element", "Core levels of the products of the adsorption of H2S on hydroxylated (0001) faces of semiconductors, changing the compound", "Core levels of the products of the adsorption of H2S on hydroxylated crystalline oxides, changing the oxide"], "slab": "The slab was cut from the bulk crystal, with 4 bilayers, of which the lowest 2 are held. It has one OH for every two top Zn, at places that were sought with the learned potential PET-MAD and ranked in r²SCAN+rVV10. Its back has H on half of the O, which fills its bands. Here its cell has 14 H, 54 O, 48 Zn and S in all, on 1.08 nm², which makes 0.92 of the added species per nm². The slab is undoped, so the field of the crystal's spontaneous polarisation isn't screened by carriers.", "definition": "A binding energy is the energy that takes one electron out of that atom's core shell, with the other electrons relaxed and the nuclei held, as in the main line of an X-ray photoelectron spectrum (XPS). It counts from the clean face's vacuum level, with the substrate's own lines held where they are on the clean face, as spectra are aligned in practice. A measured spectrum counts from the sample's Fermi level, and so lies several eV lower, so it's the distances between the lines here, the substrate's included, that compare with one. A shift is this line less the other, so that a positive one is a higher binding energy. Its initial-state part is the change in the depth of the shell's Kohn–Sham level without a hole, and its final-state part is the rest, which is negative where the hole is better screened. Satellites, multiplets and vibrations are left out.", "method": "Plane-wave PAW DFT in VASP 6.6.1, in r²SCAN, HSE06 and PBEsol, all on that one structure, with a cutoff of 450 eV, real-space projectors, Gaussian smearing of 0.05 eV, the Γ point, and the Coulomb kernel cut off across the vacuum. The PAW files are H, O, Zn and S_GW. Each energy is the difference of two self-consistent total energies, with and without the hole (ΔSCF). The hole is spherical and has no spin, and the rest of the core is frozen. The runs have no spin. The electron leaves the slab. Our own classical correction turns the thin slab, with a hole in every cell, into a thick solid with one hole. It treats the hole as a charge in a layered dielectric (after Komsa and Pasquarello, Phys. Rev. Lett. 110, 095505, 2013), whose permittivity is the slab's own answer to a field in r²SCAN. With a hole the bands' fillings are held, with few or no empty bands, so VASP's warnings of too few bands and of their order are expected. The energy is minimised until a step gains under 3 meV, or for at most 16 steps (twice, if those still gain over 30), in PBEsol from the ground state's orbitals, and then in each other functional from the last one's. That aims at the state which grows out of the ground state, though where the hole pulls an empty level down, electrons can drift into it. Charges are Bader's, from critic2, and count the hole's own. They're only a rough guide to a shift, since a hole makes its atom's basin swell, and the border between two atoms of one element moves easily. So a species' gain of Bader electrons overstates what the hole draws from the slab, most of all where its atom is bonded to the surface. A bond here is a distance within about 0.4 Å of the sum of two covalent radii.", "scale": "The calculation gives only differences, so each functional is made to match one measured line of each element, which no shift depends on: S 2p3/2 at 170.2 eV in H2S gas (as given by Jolly, 1980); Zn 2p3/2 at 1021.8 eV from the Fermi level in zinc (as given by the X-Ray Data Booklet), with HSE06 made to match r²SCAN on ZnMe2 gas instead; O 1s at 539.9 eV in H2O gas (as given by Ozaki et al., 2016). ", "known_errors": "Our lab check was on OH, water and small molecules on oxides, half of them on TiO₂. r²SCAN missed 14 measured shifts between two lines of one element in one sample by 0.30 eV on average, or 11% of their mean size (HSE06 by 0.31 eV and PBEsol by 0.29 eV), and by 1.1 at most, and had the right sign in 14 of the 14 of 0.2 eV or more. It missed 4 distances between lines of unlike elements by 0.34 eV on average, or 0.16% (HSE06 by 0.26 eV and PBEsol by 0.53 eV), and by 0.5 at most. That met our own marks. It had no case like this one, with such a species on this sort of substrate, so these values' errors may be larger. The scale of Zn is set in a metallic crystal, and carries over to other materials less well. On such scales r²SCAN's binding energies of gases were off from measurements by -0.1 to +0.1 eV for Sn, -1.2 to -0.3 eV for Ti, -1.1 to -0.3 eV for Cr, +0.3 to +0.4 eV for Fe and +0.2 to +0.9 eV for Co (at most 0.3%), and no other element was tested. A distance between such a line and another element's has that error too, and shifts between like compounds should be surer. On the molecules by which we chose the PAW files, r²SCAN's shifts differed on average from those of all-electron PySCF, whose whole core relaxes, by 0.29 eV for S (6%; 6 molecules; 0.05 eV in the final-state part alone), 0.14 eV for Zn (6%; 3 molecules; 0.29 eV in the final-state part alone) and 0.03 eV for O (2%; 8 molecules; 0.05 eV in the final-state part alone). In tests on a few insulators and semiconductors, a line moved by 0.03 eV on average and 0.16 at most with the holes twice as far apart, at the same coverage (21 holes, in PBEsol); by 0.03 eV on average and 0.10 at most with a thicker slab (9 holes, in PBEsol); by 0.01 eV on average and 0.08 at most with a finer k-mesh (15 holes, in PBEsol); by 0.03 eV on average and 0.13 at most with a cutoff of 600 eV and exact projectors (9 holes, in r²SCAN). Between our thin slabs of one compound, the distance of the substrate's own lines from each other varies by up to about 0.4 eV (0.7 in SrTiO₃). No shift of a surface species from a free molecule was checked against measurements, and such a one also has the error of the face's vacuum level. The lines are for this coverage, and include the field of the species in the other cells. In three PBEsol tests outside metals, a quarter of the coverage moved a line by 0.14 to 0.37 eV, or 14 to 27% of the species' change to the vacuum level. A line also depends on its structure: bonds 0.02 Å shorter moved one molecule's Hf 4f by 0.22 eV.", "not_calculated": "The lines of 2 further sorts of atom in or beside the species.", "substrate": {"about": "Its own lines are of a hole on one atom near the clean slab's middle, which is only 5 Å under its outermost atoms, moved by their initial-state shifts to the mean of that element's atoms there.", "doubt": "This polar slab has a field of its own, which tilted the inner levels by about 0.14 eV a bilayer in a PBEsol test of one ending. That lowers the top's lines against the substrate's own by roughly 0.2 eV, which isn't taken out, and can be most of a shift.", "binding_energy_eV": {"Zn 2p3/2": {"r²SCAN": 1024.07, "HSE06": 1024.06, "PBEsol": 1024.09}, "O 1s": {"r²SCAN": 533.28, "HSE06": 533.11, "PBEsol": 533.52}}, "standard_deviation_of_those_atoms'_levels_in_r²SCAN_eV": {"Zn": 0.13, "O": 0.07}, "electronic_permittivity_in_the_slab's_middle_in_r²SCAN": 4.6, "change_of_the_vacuum_level_from_the_clean_face's_in_r²SCAN_eV": 1.03}, "lines": [{"line": "S 2p3/2", "atom": "S1", "which_is": "S in SH, bonded to H, and to Zn of the surface", "atoms_like_it_with_itself": 1, "bond_lengths_ang": {"H": [1.35], "surface Zn": [2.3]}, "hydrogen_bonds": ["accepted from O, 2.26 Å from the H"], "height_over_the_clean_face's_outermost_heavy_atom_ang": 1.2, "binding_energy_eV": {"r²SCAN": 165.3, "HSE06": 165.3, "PBEsol": 165.37}, "shifts": [{"from": "free H2S's S bonded to 2 H", "eV": {"r²SCAN": -4.9, "HSE06": -4.9, "PBEsol": -4.83}, "initial-state_part_in_r²SCAN_eV": -2.45, "final-state_part_in_r²SCAN_eV": -2.45}], "in_r²SCAN": {"bader_charge_without_and_with_the_hole_e": [-0.5, -0.28], "species'_gain_of_bader_electrons_with_the_hole": 0.31, "correction_for_the_hole's_images_already_included_eV": 3.11}}, {"line": "Zn 2p3/2", "atom": "Zn2", "which_is": "surface Zn bonded to 3 O, and to S of the species", "atoms_like_it_with_itself": 1, "bond_lengths_ang": {"O": [2.0, 2.02, 2.02], "species S": [2.3]}, "height_over_the_clean_face's_outermost_heavy_atom_ang": -1.1, "binding_energy_eV": {"r²SCAN": 1024.46, "HSE06": 1024.51, "PBEsol": 1024.44}, "shifts": [{"from": "the substrate's own line", "eV": {"r²SCAN": 0.39, "HSE06": 0.45, "PBEsol": 0.35}, "initial-state_part_in_r²SCAN_eV": 0.44, "final-state_part_in_r²SCAN_eV": -0.05}], "in_r²SCAN": {"bader_charge_without_and_with_the_hole_e": [1.18, 1.73], "correction_for_the_hole's_images_already_included_eV": 2.87}}, {"line": "O 1s", "atom": "O3", "which_is": "surface O bonded to 2 H and Zn", "atoms_like_it_with_itself": 1, "bond_lengths_ang": {"H": [0.99, 1.0], "Zn": [2.05]}, "hydrogen_bonds": ["donated to O, 1.66 Å from the H", "donated to S, 2.26 Å from the H"], "height_over_the_clean_face's_outermost_heavy_atom_ang": 0.6, "binding_energy_eV": {"r²SCAN": 535.97, "HSE06": 535.97, "PBEsol": 535.9}, "shifts": [{"from": "the substrate's own line", "eV": {"r²SCAN": 2.7, "HSE06": 2.85, "PBEsol": 2.37}, "initial-state_part_in_r²SCAN_eV": 1.05, "final-state_part_in_r²SCAN_eV": 1.65}], "in_r²SCAN": {"bader_charge_without_and_with_the_hole_e": [-1.35, -0.88], "correction_for_the_hole's_images_already_included_eV": 3.03}}, {"line": "O 1s", "atom": "O4", "which_is": "surface O bonded to H and 2 Zn", "atoms_like_it_with_itself": 1, "bond_lengths_ang": {"H": [0.96], "Zn": [2.08, 2.11]}, "hydrogen_bonds": ["accepted from O, 1.66 Å from the H"], "height_over_the_clean_face's_outermost_heavy_atom_ang": 0.2, "binding_energy_eV": {"r²SCAN": 534.77, "HSE06": 534.71, "PBEsol": 534.84}, "shifts": [{"from": "the substrate's own line", "eV": {"r²SCAN": 1.5, "HSE06": 1.6, "PBEsol": 1.31}, "initial-state_part_in_r²SCAN_eV": 0.42, "final-state_part_in_r²SCAN_eV": 1.08}], "in_r²SCAN": {"bader_charge_without_and_with_the_hole_e": [-1.28, -0.81], "correction_for_the_hole's_images_already_included_eV": 2.94}}, {"line": "Zn 2p3/2", "atom": "Zn5", "which_is": "surface Zn bonded to 5 O", "atoms_like_it_with_itself": 2, "bond_lengths_ang": {"O": [1.99, 2.01, 2.02, 2.18, 2.19]}, "height_over_the_clean_face's_outermost_heavy_atom_ang": -1.2, "binding_energy_eV": {"r²SCAN": 1024.29, "HSE06": 1024.33, "PBEsol": 1024.25}, "shifts": [{"from": "the substrate's own line", "eV": {"r²SCAN": 0.22, "HSE06": 0.27, "PBEsol": 0.16}, "initial-state_part_in_r²SCAN_eV": -0.14, "final-state_part_in_r²SCAN_eV": 0.36}], "in_r²SCAN": {"bader_charge_without_and_with_the_hole_e": [1.33, 1.91], "range_of_the_like_atoms'_initial-state_shifts_from_this_one_eV": [0.0, 0.1], "correction_for_the_hole's_images_already_included_eV": 2.81}}], "agreement_of_the_functionals": {"shifts_whose_sign_they_agree_on": 5, "shifts_whose_sign_they_disagree_on": 0, "their_mean_span": "0.21 eV, or 11% of the shifts' mean size"}, "clean_face's_top_atoms'_binding_energies_in_r²SCAN_eV": ["O bonded to H and 3 Zn, 0.0 Å deep: 534.63", "Zn bonded to 5 O, 1.1 Å deep: 1024.53", "Zn bonded to 4 O, 1.4 Å deep: 1024.38", "O bonded to 4 Zn, 1.7 Å deep: 533.29", "O bonded to 4 Zn, 2.1 Å deep: 533.06"], "structure": {"about": "In Å, with z along the outward normal. The atoms with lines are numbered, and the rest of the species and the slab's nearest atoms follow.", "cell_ang": [[11.174, 0.0, 0.0], [-5.587, 9.677, 0.0], [0.0, 0.0, 22.0]], "atoms": ["S1 0.00 0.00 0.00", "Zn2 0.03 -0.05 -2.30", "O3 -8.11 7.74 -0.54", "O4 -6.93 5.44 -1.00", "Zn5 -2.74 4.52 -2.34", "H -0.64 1.18 0.07", "H -6.62 4.83 -0.32", "H -7.42 8.38 -0.24", "H -7.66 6.85 -0.53", "O -1.78 3.03 -3.24", "O -1.84 -0.03 -3.02", "O -1.99 6.19 -3.16", "O 0.91 -1.77 -2.89", "O 1.00 1.61 -2.91", "O -4.65 4.65 -2.99", "Zn -8.44 8.03 -2.55", "Zn -8.20 4.85 -2.55", "Zn -5.67 6.23 -2.50", "O -3.63 2.91 -1.17", "O -0.90 4.62 -1.17", "O -7.45 6.52 -3.28", "H -0.86 4.56 -0.21", "H -3.53 2.79 -0.22", "Zn -2.86 1.56 -2.54", "Zn 0.01 3.28 -2.50", "O -7.37 3.20 -3.13", "Zn -0.19 6.32 -2.29", "Zn -5.51 2.93 -2.32", "Zn 0.96 1.52 -4.93", "Zn -4.63 4.69 -4.96"]}, "run_times": ["the ground state of a slab in VASP, in PBEsol and then r²SCAN and then HSE06, with its answer to a field (117 atoms): 1,616 s on 16 vCPUs (AMD EPYC).", "a core hole of a slab in VASP, in PBEsol and then r²SCAN and then HSE06, 5 runs (117 atoms): 1,081 to 1,695 s each on 16 vCPUs (AMD EPYC, Intel Xeon)."]}